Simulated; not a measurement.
{"material": "MoNi₃ on In₂AsP(110)", "family": "metallic compounds on III–V and II–VI semiconductors", "design": {"semiconductor": "In2AsP", "face": "(110)", "contact": "MoNi3"}, "name": "MoNi₃ on In₂AsP(110)", "semiconductor": "In2AsP", "semiconductor_face": "(110)", "contact": "MoNi3", "contact_structure": "relaxed from COD 1522820", "contact_space_group": "Pmmn", "spin": "none, so any magnetic order is left out", "terminating_element": null, "segregated_element": null, "method": "Periodic cells of alternating semiconductor and contact, each with two interfaces and its own orientation of the contact, which takes the strain. The learned potential PET-MAD chose each cell's endings and arrangement. Our DFT code then relaxed all but the semiconductor's middle in r²SCAN (PAW, 480 eV). A barrier joins r²SCAN's Fermi level to the bulk's HSE06 band edges through the electrostatic potential in that middle, with spin–orbit coupling in the valence edge. It and the interface energy are means of the cell's two interfaces. The interface energy is against the bulk semiconductor and the strained contact, whose strain energy is the learned potential's, at the chemical potentials given, which are in the middle of any range that is left free, and against the pure element for any added atoms. That with no reservoir has each cell at the potentials that favour it least, of those that the two crystals allow with the difference between the two mixed elements held as given. A relaxation has settled once its forces are under 0.12 eV/Å and the next step promises under 0.03 eV, or once they are under 0.35 eV/Å and two steps have gained under 0.03 eV.", "check_against_measurements": {"summary": "This method failed its comparison with measurements on such contacts. Against 47 published barriers of cleanly laid contacts on III–V crystals, nearly all pure metals and two on an antimony-covered face, it was 0.30 eV off (root mean square), and 0.19 eV too low on average. The difference between two contacts on one crystal was 0.22 eV off, which is worse than the 0.17 eV of predicting none, though the difference between two semiconductors under one metal did beat that. These compounds, the ordered alloys and interface energies are unchecked. So these values are this method's, and aren't known to be a real contact's.", "properties": {}}, "notes": ["with one cell, the barrier is that of the arrangement found, and another search could give a different one", "arsenic's chemical potential is against its layers as r²SCAN relaxed them, which lie much further apart than in grey arsenic", "every interface is clean and at 0 K; the search lets the outer 3 to 4 Å of each crystal mix, which for a reactive metal can take up most or all of the contact, as that may be only 11 Å thick", "the search is short and can miss the lowest arrangement, and the barriers have no image lowering or band bending", "the k-mesh is shifted to leave out the zone's centre, so states at a band's very edge aren't sampled; a negative barrier means that the Fermi level lies in the band, and its size is rough", "VASP supplied the band edges' small steps from the k-mesh to the true extrema, and the spin–orbit shift", "the two mixed elements' chemical potentials differ as the energies of formation of InAs and InP do, or as nearly as the contact allows", "In₂AsP is an ordered crystal, which stands for the alloy with equal parts"], "caution": "Some of these results are doubtful; see the notes after them.", "electron_barrier_eV": -0.17, "hole_barrier_eV": 0.92, "hse06_band_gap_eV": 0.75, "interface_energy_J_per_m2": 0.49, "interface_energy_with_no_reservoir_J_per_m2": 0.6, "values_are": "means over the cells", "cells_without_a_result": 0, "barrier_standard_error_eV": 0.17, "barrier_standard_error_is": "from the difference between a cell's two interfaces", "chemical_potentials_against_the_elements_eV": {"In": -0.37, "As": -0.39, "P": -0.37, "Mo": -0.11, "Ni": -0.04}, "cells": [{"contact_face": "(010)", "contact_strains_percent": [5.6, -2.5], "area_angstrom2": 76.5, "formula": "As18In40Mo20Ni68P24", "electron_barrier_eV": -0.17, "hole_barrier_eV": 0.92, "interface_energy_J_per_m2": 0.49, "rough_electron_barriers_at_the_semiconductors_upper_and_lower_faces_from_the_field_in_its_middle_eV": [0.0, -0.34], "k_mesh": [4, 2, 1], "largest_force_eV_per_angstrom": 0.082, "relaxation_settled": true, "thickest_mixed_layer_angstrom": 1.5, "contact_atoms": 88, "contact_atoms_over_3.6_angstrom_from_the_semiconductors": 50, "structure_from_the_learned_potential": {"lattice_angstrom": [[0.0, 6.001, 0.0], [-12.744, 0.0, 0.0], [-4.224, -0.236, 41.592]], "species": ["Ni", "Ni", "Ni", "Ni", "Ni", "Ni", "Ni", "Ni", "Mo", "Ni", "Mo", "Mo", "Ni", "Ni", "Mo", "Ni", "Ni", "Ni", "Ni", "Ni", "Ni", "Ni", "Ni", "Ni", "P", "P", "P", "P", "In", "In", "In", "In", "In", "As", "As", "As", "In", "In", "P", "In", "P", "In", "In", "P", "As", "As", "As", "In", "In", "In", "In", "P", "In", "P", "In", "P", "As", "As", "As", "In", "In", "In", "In", "P", "In", "P", "In", "P", "As", "As", "As", "In", "In", "In", "In", "P", "In", "P", "In", "P", "As", "In", "In", "As", "In", "As", "In", "P", "In", "In", "P", "P", "As", "In", "As", "As", "In", "In", "In", "P", "In", "In", "P", "Ni", "Ni", "P", "Ni", "Ni", "Ni", "Ni", "Ni", "Ni", "P", "P", "Mo", "Mo", "Ni", "Mo", "Ni", "Ni", "Mo", "Ni", "Ni", "Ni", "Ni", "Ni", "Ni", "Ni", "Ni", "Ni", "Ni", "Ni", "Ni", "Ni", "Mo", "Mo", "Mo", "Mo", "Ni", "Ni", "Ni", "Ni", "Ni", "Ni", "Ni", "Ni", "Mo", "Mo", "Mo", "Mo", "Ni", "Ni", "Ni", "Ni", "Ni", "Ni", "Ni", "Ni", "Ni", "Ni", "Ni", "Ni", "Ni", "Ni", "Ni", "Ni", "Mo", "Mo", "Mo", "Mo"], "cartesian_positions_angstrom": [[-8.96, 0.893, -16.165], [-11.598, 0.28, -16.148], [-8.424, 3.322, -16.143], [-5.786, 3.874, -16.124], [-12.167, 3.829, -16.105], [-2.619, 0.852, -16.088], [-5.24, 0.337, -16.075], [-2.059, 3.291, -16.057], [-4.224, 2.384, -14.941], [-9.833, 4.976, -14.938], [-1.075, 5.307, -14.907], [-7.332, 5.379, -14.93], [-0.418, 1.735, -14.878], [-6.836, 1.902, -14.883], [-10.59, 2.352, -14.881], [-3.694, 4.886, -14.785], [-11.619, 0.135, -13.693], [-8.873, 0.952, -13.671], [-8.466, 3.397, -13.644], [-12.425, 3.672, -13.59], [-2.163, 3.319, -13.539], [-2.566, 0.837, -13.512], [-5.891, 3.799, -13.505], [-5.422, 0.525, -13.498], [-10.44, 4.281, -12.984], [-0.66, 1.844, -12.695], [-7.091, 1.977, -12.585], [-4.084, 2.304, -12.586], [-3.921, 5.031, -12.08], [-7.572, 5.284, -12.012], [-0.856, 5.264, -11.953], [-10.568, 1.591, -11.853], [-6.509, 2.733, -9.826], [-8.421, 4.586, -9.603], [-4.351, 4.367, -9.567], [-0.012, 4.566, -9.556], [-10.572, 3.032, -9.522], [-2.127, 3.159, -9.09], [-6.371, 1.528, -7.513], [-4.341, 6.002, -7.455], [-10.572, 1.538, -7.428], [-8.448, 0.064, -7.414], [-12.677, 0.092, -7.395], [-2.147, 1.376, -7.363], [-8.496, 4.501, -5.309], [-4.248, 4.501, -5.309], [-12.744, 4.501, -5.309], [-10.62, 2.953, -5.309], [-6.372, 2.953, -5.309], [-2.124, 2.953, -5.309], [-8.496, 0.047, -3.186], [-10.62, 1.5, -3.186], [-4.248, 0.047, -3.186], [-6.372, 1.5, -3.186], [-12.744, 0.047, -3.186], [-2.124, 1.5, -3.186], [-8.496, 4.501, -1.062], [-4.248, 4.501, -1.062], [-12.744, 4.501, -1.062], [-10.62, 2.953, -1.062], [-6.372, 2.953, -1.062], [-2.124, 2.953, -1.062], [-8.496, 0.047, 1.062], [-10.62, 1.5, 1.062], [-4.248, 0.047, 1.062], [-6.372, 1.5, 1.062], [-12.744, 0.047, 1.062], [-2.124, 1.5, 1.062], [-8.496, 4.501, 3.186], [-4.248, 4.501, 3.186], [-12.744, 4.501, 3.186], [-10.62, 2.953, 3.186], [-6.372, 2.953, 3.186], [-2.124, 2.953, 3.186], [-8.496, 0.047, 5.309], [-10.62, 1.5, 5.309], [-4.248, 0.047, 5.309], [-6.372, 1.5, 5.309], [-12.744, 0.047, 5.309], [-2.124, 1.5, 5.309], [-8.504, 4.452, 7.382], [-6.355, 2.961, 7.389], [-10.658, 2.949, 7.437], [-4.238, 4.497, 7.448], [-2.116, 2.941, 7.457], [-0.014, 4.526, 7.467], [-8.525, 0.053, 9.421], [-6.398, 1.483, 9.481], [-4.275, 0.045, 9.563], [-12.73, 0.099, 9.589], [-10.593, 1.518, 9.584], [-2.163, 1.465, 9.617], [-12.703, 4.171, 11.424], [-6.458, 3.063, 11.467], [-8.522, 4.683, 11.622], [-4.257, 4.481, 11.703], [-2.202, 2.784, 11.826], [-10.402, 2.789, 11.852], [-8.582, 0.66, 13.392], [-6.084, 1.931, 13.806], [-12.568, 4.373, 13.94], [-5.172, 5.352, 13.986], [-1.926, 1.587, 14.256], [-10.3, 2.361, 14.415], [-4.002, 2.151, 14.597], [-11.507, 0.779, 15.085], [-0.754, 0.226, 15.444], [-6.916, 0.698, 15.488], [-3.172, 5.967, 15.566], [-6.154, 3.135, 15.607], [-0.102, 2.573, 15.619], [-9.503, 0.133, 15.693], [-9.617, 3.94, 15.733], [-3.558, 3.837, 15.89], [-11.688, 4.851, 16.705], [-2.206, 1.996, 16.737], [-7.764, 4.683, 16.762], [-8.338, 2.157, 16.797], [-1.514, 4.429, 16.782], [-4.764, 1.531, 16.847], [-5.303, 5.163, 16.882], [-10.878, 1.813, 16.887], [-0.478, 0.528, 17.936], [-6.291, 3.079, 18.07], [-3.09, 0.029, 18.056], [-6.861, 0.634, 18.086], [-12.721, 2.961, 18.077], [-9.428, 0.106, 18.102], [-9.927, 3.677, 18.1], [-3.68, 3.588, 18.128], [-5.259, 5.07, 19.324], [-2.09, 2.047, 19.259], [-11.632, 5.062, 19.214], [-8.443, 2.095, 19.286], [-1.467, 4.532, 19.266], [-11.047, 1.533, 19.301], [-7.836, 4.571, 19.3], [-4.671, 1.532, 19.302], [-3.647, 3.611, 20.544], [-0.463, 0.607, 20.454], [-10.019, 3.621, 20.524], [-6.839, 0.622, 20.543], [-3.084, 0.055, 20.533], [-12.644, 3.059, 20.537], [-9.446, 0.066, 20.558], [-6.269, 3.061, 20.561], [-5.26, 5.127, 21.785], [-2.066, 2.13, 21.744], [-11.627, 5.138, 21.724], [-8.442, 2.137, 21.766], [-1.465, 4.608, 21.742], [-11.021, 1.607, 21.769], [-7.839, 4.603, 21.792], [-4.659, 1.604, 21.777], [-3.08, 0.068, 22.976], [-12.635, 3.072, 22.974], [-9.45, 0.059, 23.015], [-6.274, 3.063, 23.025], [-3.649, 3.616, 23.022], [-0.459, 0.627, 22.968], [-10.023, 3.632, 23.003], [-6.837, 0.611, 23.032], [-5.262, 5.062, 24.27], [-2.069, 2.081, 24.238], [-11.628, 5.088, 24.219], [-8.444, 2.085, 24.196], [-1.48, 4.554, 24.206], [-11.039, 1.565, 24.234], [-7.852, 4.561, 24.31], [-4.663, 1.541, 24.24]]}, "structure_relaxed_in_r2scan": {"lattice_angstrom": [[0.0, 6.001, 0.0], [-12.744, 0.0, 0.0], [-4.212, -0.222, 41.582]], "species": ["Ni", "Ni", "Ni", "Ni", "Ni", "Ni", "Ni", "Ni", "Mo", "Ni", "Mo", "Mo", "Ni", "Ni", "Mo", "Ni", "Ni", "Ni", "Ni", "Ni", "Ni", "Ni", "Ni", "Ni", "P", "P", "P", "P", "In", "In", "In", "In", "In", "As", "As", "As", "In", "In", "P", "In", "P", "In", "In", "P", "As", "As", "As", "In", "In", "In", "In", "P", "In", "P", "In", "P", "As", "As", "As", "In", "In", "In", "In", "P", "In", "P", "In", "P", "As", "As", "As", "In", "In", "In", "In", "P", "In", "P", "In", "P", "As", "In", "In", "As", "In", "As", "In", "P", "In", "In", "P", "P", "As", "In", "As", "As", "In", "In", "In", "P", "In", "In", "P", "Ni", "Ni", "P", "Ni", "Ni", "Ni", "Ni", "Ni", "Ni", "P", "P", "Mo", "Mo", "Ni", "Mo", "Ni", "Ni", "Mo", "Ni", "Ni", "Ni", "Ni", "Ni", "Ni", "Ni", "Ni", "Ni", "Ni", "Ni", "Ni", "Ni", "Mo", "Mo", "Mo", "Mo", "Ni", "Ni", "Ni", "Ni", "Ni", "Ni", "Ni", "Ni", "Mo", "Mo", "Mo", "Mo", "Ni", "Ni", "Ni", "Ni", "Ni", "Ni", "Ni", "Ni", "Ni", "Ni", "Ni", "Ni", "Ni", "Ni", "Ni", "Ni", "Mo", "Mo", "Mo", "Mo"], "cartesian_positions_angstrom": [[-8.976, 0.866, -16.158], [-11.602, 0.283, -16.12], [-8.444, 3.313, -16.116], [-5.789, 3.873, -16.122], [-12.19, 3.816, -16.124], [-2.627, 0.848, -16.095], [-5.238, 0.335, -16.067], [-2.066, 3.29, -16.063], [-4.22, 2.385, -14.928], [-9.867, 4.976, -14.904], [-1.092, 5.302, -14.898], [-7.338, 5.386, -14.9], [-0.445, 1.74, -14.871], [-6.806, 1.924, -14.873], [-10.61, 2.339, -14.881], [-3.675, 4.892, -14.786], [-11.645, 0.115, -13.66], [-8.857, 0.967, -13.66], [-8.476, 3.394, -13.638], [-12.388, 3.679, -13.6], [-2.171, 3.327, -13.524], [-2.57, 0.862, -13.507], [-5.871, 3.835, -13.498], [-5.391, 0.535, -13.49], [-10.428, 4.292, -12.921], [-0.66, 1.862, -12.678], [-7.084, 1.955, -12.604], [-4.098, 2.301, -12.556], [-3.907, 5.047, -12.083], [-7.591, 5.291, -12.027], [-0.878, 5.256, -11.982], [-10.599, 1.638, -11.906], [-6.485, 2.697, -9.854], [-8.398, 4.553, -9.608], [-4.354, 4.367, -9.57], [-0.008, 4.575, -9.568], [-10.571, 3.015, -9.552], [-2.122, 3.189, -9.059], [-6.364, 1.536, -7.492], [-4.341, 6.0, -7.474], [-10.567, 1.539, -7.424], [-8.433, 0.054, -7.443], [-12.675, 0.092, -7.416], [-2.146, 1.379, -7.348], [-8.496, 4.501, -5.309], [-4.248, 4.501, -5.309], [-12.744, 4.501, -5.309], [-10.62, 2.953, -5.309], [-6.372, 2.953, -5.309], [-2.124, 2.953, -5.309], [-8.496, 0.047, -3.186], [-10.62, 1.5, -3.186], [-4.248, 0.047, -3.186], [-6.372, 1.5, -3.186], [-12.744, 0.047, -3.186], [-2.124, 1.5, -3.186], [-8.496, 4.501, -1.062], [-4.248, 4.501, -1.062], [-12.744, 4.501, -1.062], [-10.62, 2.953, -1.062], [-6.372, 2.953, -1.062], [-2.124, 2.953, -1.062], [-8.496, 0.047, 1.062], [-10.62, 1.5, 1.062], [-4.248, 0.047, 1.062], [-6.372, 1.5, 1.062], [-12.744, 0.047, 1.062], [-2.124, 1.5, 1.062], [-8.496, 4.501, 3.186], [-4.248, 4.501, 3.186], [-12.744, 4.501, 3.186], [-10.62, 2.953, 3.186], [-6.372, 2.953, 3.186], [-2.124, 2.953, 3.186], [-8.496, 0.047, 5.309], [-10.62, 1.5, 5.309], [-4.248, 0.047, 5.309], [-6.372, 1.5, 5.309], [-12.744, 0.047, 5.309], [-2.124, 1.5, 5.309], [-8.507, 4.461, 7.378], [-6.354, 2.973, 7.396], [-10.659, 2.957, 7.442], [-4.239, 4.509, 7.442], [-2.12, 2.948, 7.469], [-0.017, 4.533, 7.46], [-8.527, 0.048, 9.441], [-6.405, 1.496, 9.471], [-4.281, 0.052, 9.577], [-12.738, 0.097, 9.607], [-10.599, 1.523, 9.562], [-2.166, 1.477, 9.61], [-12.709, 4.176, 11.433], [-6.453, 3.076, 11.473], [-8.52, 4.702, 11.651], [-4.251, 4.482, 11.697], [-2.201, 2.769, 11.855], [-10.4, 2.789, 11.843], [-8.589, 0.7, 13.416], [-6.061, 1.915, 13.782], [-12.528, 4.364, 13.954], [-5.15, 5.399, 13.977], [-1.924, 1.542, 14.248], [-10.335, 2.396, 14.409], [-3.995, 2.124, 14.585], [-11.507, 0.808, 15.083], [-0.73, 0.208, 15.434], [-6.908, 0.693, 15.477], [-3.165, 5.947, 15.588], [-6.138, 3.132, 15.591], [-0.091, 2.585, 15.631], [-9.53, 0.095, 15.691], [-9.62, 3.913, 15.78], [-3.602, 3.823, 15.876], [-11.704, 4.862, 16.762], [-2.203, 1.999, 16.694], [-7.761, 4.676, 16.774], [-8.301, 2.134, 16.779], [-1.512, 4.424, 16.796], [-4.752, 1.542, 16.86], [-5.308, 5.167, 16.896], [-10.854, 1.806, 16.893], [-0.5, 0.498, 17.949], [-6.295, 3.071, 18.074], [-3.085, 0.038, 18.052], [-6.86, 0.622, 18.11], [-12.73, 2.953, 18.08], [-9.441, 0.101, 18.103], [-9.913, 3.672, 18.098], [-3.67, 3.591, 18.126], [-5.24, 5.056, 19.322], [-2.078, 2.045, 19.26], [-11.617, 5.071, 19.227], [-8.447, 2.073, 19.289], [-1.469, 4.53, 19.273], [-11.041, 1.55, 19.306], [-7.83, 4.565, 19.313], [-4.674, 1.532, 19.31], [-3.634, 3.601, 20.535], [-0.454, 0.609, 20.457], [-10.007, 3.623, 20.525], [-6.826, 0.625, 20.54], [-3.094, 0.056, 20.545], [-12.655, 3.063, 20.556], [-9.454, 0.073, 20.572], [-6.282, 3.071, 20.57], [-5.259, 5.128, 21.786], [-2.063, 2.13, 21.733], [-11.629, 5.144, 21.741], [-8.445, 2.14, 21.775], [-1.472, 4.632, 21.751], [-11.035, 1.626, 21.772], [-7.84, 4.636, 21.792], [-4.67, 1.62, 21.777], [-3.083, 0.072, 22.97], [-12.646, 3.08, 22.97], [-9.466, 0.064, 23.002], [-6.283, 3.067, 23.008], [-3.631, 3.615, 23.013], [-0.456, 0.619, 22.976], [-10.012, 3.625, 23.003], [-6.826, 0.609, 23.031], [-5.264, 5.051, 24.252], [-2.068, 2.066, 24.227], [-11.631, 5.071, 24.224], [-8.451, 2.068, 24.195], [-1.483, 4.55, 24.223], [-11.039, 1.564, 24.251], [-7.849, 4.565, 24.318], [-4.663, 1.54, 24.246]]}}], "notes_on_the_results": {"notes": ["at electron barriers under 0.10 eV the Fermi level is inside r²SCAN's own conduction band, whose electrons may hold the barrier up", "the search could add or remove atoms at the chemical potentials given, as if from a reservoir, and the interface energy includes what that gained; had the two crystals been their only source, with pure elements left over or the alloy's proportions shifted, the same cells would give 0.60 J/m², or less if those elements reacted in turn"]}, "run_times": ["structure search with the learned potential PET-MAD, 2 runs (170 to 240 atoms): 1,359 to 1,698 s each on 16 vCPUs (AMD EPYC).", "r²SCAN relaxation in our DFT code (170 atoms): 259 s on 16 vCPUs (AMD EPYC).", "r²SCAN single point in our DFT code (170 atoms): 1,682 s on 16 vCPUs (AMD EPYC)."]}